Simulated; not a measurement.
{"formula": "Pd2OCl2", "space_group": "I4_1/amd", "property": "effective masses", "method": {"name": "r²SCAN without spin–orbit coupling or phonons, as the bare bands' conductivity masses, averaged over each edge's carriers at 300 K", "program": "Our DFT code and BoltzTraP2 26.3.1"}, "notes": ["A carrier's mass is the harmonic mean over directions.", "The distance to the next band is the least at one k-point, among the states within 0.1 eV of the edge.", "Coordinates of k are in the reciprocal axes of the conventional cell."], "caution": "Some of these results are doubtful; see the notes after them.", "values": {"electron_mass_mₑ": 1.7, "electron_masses_by_direction_mₑ": {"in the ab plane": 3.0, "along c": 0.96}, "electron_density_of_states_mass_mₑ": 4.7, "effective_density_of_conduction_states_at_300_K_per_cm3": 2.5e+20, "conduction_bottom_at": "near k = (0.37, 0, 0)", "distance_to_the_next_conduction_band_eV": 0.54, "hole_mass_mₑ": 1.8, "hole_masses_by_direction_mₑ": {"in the ab plane": 2.1, "along c": 1.5}, "hole_density_of_states_mass_mₑ": 2.9, "effective_density_of_valence_states_at_300_K_per_cm3": 1.2e+20, "valence_top_at": "zone-boundary point k = (0, 0, 1)", "distance_to_the_next_valence_band_eV": 0.0}, "structure": {"origin_choice": 2, "cell": {"a": 6.368, "c": 9.879}, "sites": [["Pd", "8c", 0, 0, 0], ["O", "4a", 0, 0.75, 0.125], ["Cl", "8e", 0, 0.25, 0.1735]], "relaxed_in": "r²SCAN", "starting_structure": "a calculated one from the Materials Project"}, "ground_state": {"method": "r²SCAN", "program": "our DFT code", "energy_above_hull_meV_per_atom": 26, "magnetic_order": "none"}, "repeats": [{"of": "a calculation of effective masses", "report": ["Carrier masses, on the structure that our DFT code relaxed, by BoltzTraP2 on VASP's bands in r²SCAN without spin–orbit coupling, whose gap is 1.04 eV. They are averaged over the carriers in all of a band edge's valleys at 300 K, with one relaxation time. Below, k is in the reciprocal axes of the conventional cell.", "Electrons, whose edge lies at a point near k = (0.37, 0, 0): 2.98 mₑ in the ab plane and 0.96 along c, with a harmonic mean of 1.75. Their density-of-states mass, with all bands and valleys, is 4.68 mₑ. At the edge's own wavevector, the next band lies 0.84 eV higher. Among the states within 0.1 eV of the edge, that vertical distance falls to about 0.53 eV.", "Holes, whose edge lies at the zone-boundary point k = (0, 0, 1): 2.08 mₑ in the ab plane and 1.48 along c, with a harmonic mean of 1.83. Their density-of-states mass, with all bands and valleys, is 2.89 mₑ. Two bands meet at the edge.", "Each run chooses its own uniform k-mesh, which here has 245 points, so part of any difference from another run may be the mesh's."], "run_times": {"this_calculation": ["BoltzTraP2, band interpolation and Boltzmann transport (10 atoms, 7 bands, 422 irreducible k-points): 6 s on 4 vCPUs (Intel Xeon)."]}}], "notes_on_the_results": {"notes": ["Two bands meet at the valence top.", "The gap of these bands, 1.04 eV, is well under HSE06's with spin–orbit coupling, 2.49, so their edges may be other states than the real ones, or have other shapes.", "The remaining notes are on the crystal's structure and ground state.", "In our tests on compounds of Rh, Ir, Pd, Pt or Au with oxygen or a halogen, so narrow a gap in r²SCAN was typically 45 to 65% narrower than HSE06's, which may itself be too wide."], "on_the_method": {"known_error": "These bands' gap is far from HSE06's, which our tests don't cover, and a light band's mass can then be off by a factor of two or more."}}, "run_times": {"this_property": ["Our DFT code, r²SCAN single point with band energies, 2 runs (10 atoms, 75 k-points): 8 s (bands at 1 k-point) and 9 s (bands at 30 k-points) on 4 vCPUs (AMD EPYC).", "Our DFT code, r²SCAN single point with band energies, 4 runs (10 atoms, 75 k-points): from 9 s (bands at 190 k-points) to 16 s (bands at 320 k-points) on 16 vCPUs (AMD EPYC), summing to 50 s.", "BoltzTraP2, band interpolation and Boltzmann transport (10 atoms, 7 bands, 422 irreducible k-points): 7 s on 4 vCPUs (Intel Xeon).", "Together these used 15 vCPU-minutes."]}}